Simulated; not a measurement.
{"formula": "Mo(SO4)2", "space_group": "P-1", "property": "electric field gradients and quadrupole couplings", "method": {"name": "r²SCAN+U+rVV10 (U = 2.7 eV on Mo)", "program": "dft", "known_error": "In our tests on 74 crystals, none a known magnet or with a U, 83 quadrupole couplings lay typically 10% from the measured ones, but small ones can be far off, and in four salts with nearly degenerate d orbitals Fe's Mössbauer splittings were mostly 1.6 to 3 times too large."}, "notes": ["The gradients are for atoms at rest. Vzz is the tensor's principal value of largest size. A coupling is the size of eQVzz/h, for the isotope's tabulated quadrupole moment Q (Stone, IAEA, INDC(NDS)-0833, 2021). A site's number counts its element's sites in the structure's order.", "The gradients are those of the magnetic state, whose order, uneven filling of the orbitals or slight distortion can give a site a gradient or an asymmetry that the structure's symmetry forbids. Where it makes a site's atoms differ, the largest is given. An NQR line leaves out the hyperfine field of that order, which would split it.", "The remaining notes are on the crystal's structure and ground state.", "r²SCAN+U+rVV10 can choose the wrong magnetic order, or give one to a crystal that really has none.", "With a U, an order of the d orbitals can distort a crystal far more than it really does."], "caution": "The crystal's structure or ground state is in some doubt; see the notes after the results.", "structure": {"cell": {"a": 4.739, "b": 5.677, "c": 5.852, "alpha": 66.71, "beta": 80.95, "gamma": 81.1}, "sites": [["Mo", "1a", 0, 0, 0], ["S", "2i", 0.3355, 0.1943, 0.2029], ["O", "2i", 0.2197, 0.3006, 0.9454], ["O", "2i", 0.2211, 0.9353, 0.3111], ["O", "2i", 0.2527, 0.3565, 0.339], ["O", "2i", 0.3432, 0.8486, 0.8365]], "relaxed_in": "r²SCAN+U+rVV10 (U = 2.7 eV on Mo)", "starting_structure": "a calculated one from the Alexandria database"}, "values": {"sites": {"Mo": {"Vzz_1e21_V_per_m2": -10.3, "asymmetry": 0.51, "isotope": "95Mo", "quadrupole_coupling_size_MHz": 5.47, "highest_NQR_line_MHz": 1.57}, "S": {"Vzz_1e21_V_per_m2": -5.55, "asymmetry": 0.34, "isotope": "33S", "quadrupole_coupling_size_MHz": 9.32, "highest_NQR_line_MHz": 4.75}, "O1": {"Vzz_1e21_V_per_m2": 11.8, "asymmetry": 0.21, "Vzz_axis": "at 14° to its shortest bond (to S)", "isotope": "17O", "quadrupole_coupling_size_MHz": 7.3, "highest_NQR_line_MHz": 2.17}, "O2": {"Vzz_1e21_V_per_m2": 12.4, "asymmetry": 0.55, "Vzz_axis": "at 14° to its shortest bond (to S)", "isotope": "17O", "quadrupole_coupling_size_MHz": 7.69, "highest_NQR_line_MHz": 2.19}, "O3": {"Vzz_1e21_V_per_m2": 11.5, "asymmetry": 0.26, "Vzz_axis": "towards a neighbouring S", "isotope": "17O", "quadrupole_coupling_size_MHz": 7.09, "highest_NQR_line_MHz": 2.1}, "O4": {"Vzz_1e21_V_per_m2": 14.4, "asymmetry": 0.08, "Vzz_axis": "towards a neighbouring S", "isotope": "17O", "quadrupole_coupling_size_MHz": 8.93, "highest_NQR_line_MHz": 2.68}}}, "ground_state": {"method": "r²SCAN+U+rVV10", "program": "dft", "energy_above_hull_meV_per_atom": 31, "magnetic_order": "ferromagnetic", "kind_of_order_is_decided_in_this_method": false}, "notes_on_the_results": {"notes": ["By Löwdin's projections, O1's p orbital along the axis of Vzz holds 1.44 electrons, and the two across it 1.72 each on average; O2's p orbital along the axis of Vzz holds 1.44 electrons, and the two across it 1.74 each on average; O4's p orbital along the axis of Vzz holds 1.44 electrons, and the two across it 1.77 each on average. These counts move charge from anions to cations, so they compare only between sites with like neighbours, and to about 0.03 electron. In our tests such counts followed large changes of a gradient, but not always those of about 10%.", "The remaining notes are on the crystal's structure and ground state.", "The crystal's relaxation began in space group C2/m with 11 atoms in the primitive cell, and didn't keep that symmetry.", "The magnetic order is undecided, since the lowest states are too close to rank with confidence.", "The gap depends on the order: in r²SCAN+U+rVV10 and on the same k-points, another state, with opposed spins and no net moment, has a gap that is 0.06 eV wider.", "The electrons with a U may settle in several states, and this is the lowest that a search found in this cell.", "The gap in r²SCAN+U+rVV10 may be too narrow, but a U on Mo or W can also open a gap in a crystal that is really a metal."]}, "run_times": {"this_property": ["r²SCAN+U+rVV10 single point with electric field gradients (11 atoms, 288 k-points, spin-polarised): 22 s on 16 vCPUs (AMD EPYC).", "r²SCAN+U+rVV10 single point (11 atoms, 288 k-points, spin-polarised): 31 s on 16 vCPUs (AMD EPYC).", "Together these used 14 vCPU-minutes."]}}